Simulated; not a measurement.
{"formula": "Tl2BaNb2O7", "space_group": "C2/m", "property": "spin–orbit splittings at the band edges", "method": {"name": "r²SCAN with spin–orbit coupling", "program": "dft", "known_error": "In our tests on 11 semiconductors with no atom heavier than tellurium, r²SCAN's split-off energies were typically 5% under the measured ones (in Carrier and Wei, arXiv:cond-mat/0403409), while its gaps are usually too narrow, and its spin splittings have had only one test against measurement (Sakano et al., arXiv:1205.3005)."}, "notes": ["The bands, and so the gap, were made self-consistent with spin–orbit coupling, with no atom moved.", "The crystal has an inversion, which with time reversal keeps every level twofold, so no band's spins are split.", "Coordinates of k are in the reciprocal axes of the conventional cell.", "The remaining notes are on the crystal's structure and ground state.", "The gap in r²SCAN+rVV10 is typically 20 to 30% too narrow, by our tests."], "structure": {"cell": {"a": 5.713, "b": 5.681, "c": 11.465, "beta": 100.59}, "sites": [["Tl", "4i", 0.187, 0, 0.3942], ["Ba", "2a", 0, 0, 0], ["Nb", "4i", 0.4118, 0, 0.8094], ["O", "2b", 0, 0.5, 0], ["O", "4i", 0.3826, 0, 0.6463], ["O", "8j", 0.1902, 0.2509, 0.8239]], "relaxed_in": "r²SCAN+rVV10", "starting_structure": "a calculated one from the Alexandria database"}, "values": {"r²SCAN_gap_without_the_coupling_eV": 1.95, "r²SCAN_gap_with_the_coupling_eV": 1.94, "valence_top_at": "zone-boundary point k = (0.5, 0.5, −0.5)", "conduction_bottom_at": "Γ", "valence_spin_splitting_meV": 0, "valence_spin_splitting_coefficient_α_eV_Å": 0, "conduction_spin_splitting_meV": 0, "conduction_spin_splitting_coefficient_α_eV_Å": 0}, "ground_state": {"method": "r²SCAN+rVV10", "program": "dft", "energy_above_hull_meV_per_atom": 0, "magnetic_order": "none"}, "notes_on_the_results": {"notes": ["Without the coupling, neither edge is a threefold level that lies clear of the other bands, so no split-off energy is given."]}, "run_times": {"this_property": ["r²SCAN single point, 2 runs (12 atoms): 11 s (48 k-points) and 24 s (243 k-points) on 4 vCPUs (Intel Xeon).", "r²SCAN single point with band energies (12 atoms, 48 k-points, bands at 107 k-points): 8 s on 16 vCPUs (Intel Xeon).", "r²SCAN single point with band energies (12 atoms, 48 k-points, bands at 27 k-points): 13 s on 4 vCPUs (Intel Xeon).", "r²SCAN+SOC single point with band energies (12 atoms, 48 k-points, with a search for the band edges over many further k-points): 19 s on 16 vCPUs (Intel Xeon).", "Together these used 10 vCPU-minutes."]}}